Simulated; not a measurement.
{"molecule": "AlF", "what": "How aluminium monofluoride ionises, takes up an electron and breaks into ions, in the gas", "formula": "AlF", "about": "Each species is calculated as one molecule in vacuum, in its lowest form found. Molecules are chosen to fill series, and some have never been made.", "series": ["The ions of MF, in the gas", "The ions of AlX, in the gas", "The ions of AlHₙF, in the gas", "The ions of AlMeₙF, in the gas", "The ions of AlFₙ, in the gas", "The ions of AlFClₙ, in the gas", "The ions of AlFBrₙ, in the gas", "The ions of AlFIₙ, in the gas", "The ions of AlF(NH2)ₙ, in the gas", "The ions of AlF(OH)ₙ, in the gas", "Ions by the loss of F from MF, in the gas", "Ions by the loss of X from AlX, in the gas", "Ions by the loss of F from AlHₙF, in the gas", "Ions by the loss of F from AlMeₙF, in the gas", "Ions by the loss of F from AlFₙ, in the gas", "Ions by the loss of F from AlFClₙ, in the gas", "Ions by the loss of F from AlFBrₙ, in the gas", "Ions by the loss of F from AlFIₙ, in the gas", "Ions by the loss of F from AlF(NH2)ₙ, in the gas", "Ions by the loss of F from AlF(OH)ₙ, in the gas"], "method": {"program": "PySCF 2.15.1, with density fitting. Our own code converges most of its orbitals, by direct minimisation, moves the atoms, and does some of its sums in a faster order.", "structures": "Relaxed in ωB97X-D3(BJ) and def2-TZVP (def2-SVP on C and H past 12 atoms), with core potentials beyond Kr, and with diffuse s and p functions for an anion. Differences of its forces gave the harmonic vibrations. Hirshfeld's charges and spins rest on spherical, spin-restricted Hartree–Fock atoms in their ground configurations, with fractional fillings.", "search": "A neutral's shapes, conformers and spins were searched with the learned potential OrbMol-v2, and then with DFT. Each ion was relaxed in its likely spins, first in def2-SVP, from the neutral's structure, from forms that the potential proposed and, with up to 8 atoms, from stretched and bent ones. It's the lowest form that any start reached, even if its bonds changed. Other isomers weren't searched for, and may lie lower.", "energies": "Differences of single points on those structures, with all electrons and scalar relativity (X2C), in x2c-TZVPPall with diffuse s, p and d functions (on H, x2c-TZVPall with a diffuse s). Each electronic state is the lowest found in ωB97X-D3(BJ), and the other methods start from it. Open shells are unrestricted, and so is a singlet where that was found to lower it. The main method is ωB97M-V, whose VV10 term is added after convergence, and B2GP-PLYP is a double hybrid. Each species has the spin that is lowest in ωB97M-V, unless all three other functionals put another lower. PBE0, and r²SCAN more so, tend to spread a hole or an extra electron too widely, which makes such ions too stable. An anion counts only if it holds its electron, in ωB97M-V and at its own structure, since the energy of one that doesn't depends on the basis.", "CCSD(T)": "On BHandHLYP's determinant of the same state, in x2c-QZVPPall with diffuse s to f functions (on H, x2c-TZVPPall with diffuse s and p). The empty orbitals are cut to the natural ones with fillings over about 10⁻⁴, and MP2 adds the rest. The valence is correlated, with the outer core of groups 1 to 12 and the filled d shell of groups 13 and 14. It isn't extrapolated to a complete basis.", "shared_terms": "Every method's value includes the same spin–orbit shift, from two-component X2C with Boettger's screening, in a split-valence basis, with 30% exact and 70% non-collinear Slater exchange, whose spin part is scaled where a transition metal's spin would otherwise change. In tests that scaling itself lowered a state by up to 0.14 eV (2% of an ionisation energy), and which states had it isn't recorded. The shift can also miss much of a degenerate level's lowering, which matters most in small radicals of heavy metals. Adiabatic values and thresholds are for 0 K, with the same unscaled zero-point energies. Vertical ones have none. An affinity is positive where the anion lies below the neutral.", "neutrals_whose_search_was_refined_in_PBE0-D3(BJ)_in_dft": ["AlF"]}, "checks_against_measurements": ["On 58 measured vertical ionisation energies of main-group molecules (all closed-shell, and mostly halides, hydrides and organics), ωB97M-V is off by a mean of 0.14 eV (1.3%), which passes the limit of 3% that was set beforehand, as do its trends. Its mean signed error is -0.7%, and its largest is 0.64 eV. Its differences between related molecules are 8% off, and 123 of the 123 that are clearly not zero have the right sign. The other methods' mean errors are PBE0-D3(BJ) 2.6% on 58, r²SCAN-D4 3.9% on 58, B2GP-PLYP-D3(BJ) 1.5% on 58, CCSD(T) 0.8% on 57.", "On 34 measured adiabatic ionisation energies of main-group molecules (mostly small hydrides, halides and alkyls, and none of Ga, In, Sn or Zn), ωB97M-V is off by a mean of 0.16 eV (1.6%), which passes the limit of 3% that was set beforehand, as do its trends. Its mean signed error is -1.5%, and its largest is 0.49 eV. Its differences between related molecules are 6% off, and 62 of the 63 that are clearly not zero have the right sign. The other methods' mean errors are PBE0-D3(BJ) 2.0% on 52, r²SCAN-D4 2.6% on 52, B2GP-PLYP-D3(BJ) 1.4% on 52, CCSD(T) 0.7% on 52. Cases that ωB97M-V was probably fitted to don't count for it.", "On 16 measured thresholds of dissociative ionisation (of halomethanes, three hydrides and three carbonyls), ωB97M-V is off by a mean of 0.25 eV (2.1%), which passes the limit of 3% that was set beforehand, as do its trends. It had no case like this one, so this counts as unchecked.", "Vertical affinities and the other thresholds have no check of their own."], "check_of_the_search": "120 of these molecules, of up to 25 atoms, were drawn at random and calculated again from other starts, with twice the search. Of 63 main-group ones, 59 kept their ionisation energies and adiabatic affinity within 0.05 eV (about 0.5% of an ionisation energy), and in 1 a value changed by over 0.2 eV or only one search found the ion. Of 57 with a transition metal, 54 kept their ionisation energies and adiabatic affinity within 0.05 eV (about 0.5% of an ionisation energy), and in none a value changed by over 0.2 eV or only one search found the ion.", "check_in_a_second_code": "Psi4 1.11 repeated ωB97M-V's single points for 56 small molecules drawn at random, from its own first guess and with no search for the electronic state. Of 99 adiabatic ionisation energies and affinities, 88 agree within 0.02 eV (about 0.2% of an ionisation energy, or 1% of an affinity), and 9 differ by over 0.1 eV. In 8 of those Psi4's total energies are the higher, as they would be if it stopped in a higher state. The median difference is 0.3 meV. ", "ionisation": {"vertical_ionisation_energy": {"eV": {"ωB97M-V": 9.81, "PBE0-D3(BJ)": 9.65, "r²SCAN-D4": 9.47, "B2GP-PLYP-D3(BJ)": 9.63, "CCSD(T)": 9.73}, "agreement": "They agree on its sign, and span 0.34 eV (3% of ωB97M-V's).", "of_which_eV": {"spin–orbit": 0.0}}, "adiabatic_ionisation_energy": {"eV": {"ωB97M-V": 9.76, "PBE0-D3(BJ)": 9.59, "r²SCAN-D4": 9.41, "B2GP-PLYP-D3(BJ)": 9.57, "CCSD(T)": 9.66}, "agreement": "They agree on its sign, and span 0.35 eV (4% of ωB97M-V's).", "of_which_eV": {"zero-point": 0.01, "spin–orbit": 0.0}}, "the_ion's_relaxation_from_the_neutral's_structure_in_ωB97M-V_eV": -0.06, "the_orbital_that_is_emptied_in_ωB97M-V": {"percent_on": {"Al 3s": 78, "F 2p": 10, "Al 3p": 8}, "rms_radius_Å": 1.6, "without_that_electron_it_is_a": "doublet"}}, "attachment": {"notes": ["At the neutral's structure, AlF⁻ isn't bound in these calculations, so no vertical affinity is given.", "No form of AlF⁻ was found that holds its electron and lies less than 1 eV above AlF, in ωB97X-D3(BJ) and without zero-point energy."]}, "breaking": {"a_threshold_is": "The least energy that an electron has to bring, for two parts at rest in their lowest forms. An ion can appear later than that, since no barrier or rate of breaking is calculated, and attachment happens only at the molecule's resonances, which aren't calculated either. A negative threshold means that the step gives out energy. To break a bond into neutrals or an ion pair, an electron usually has to excite the molecule first, which can take several eV more than the energy given. Only the breaks that are listed were calculated, and another, such as one within a ligand or the loss of H2 or HX, may need less.", "breaks": [{"parts": [{"species": "Al", "name": "aluminium atom", "spins": {"Al": "doublet", "Al⁺": "singlet", "Al⁻": "triplet"}, "in_ωB97M-V_eV": {"adiabatic ionisation energy": 5.66, "adiabatic electron affinity": 0.32}}, {"species": "F", "name": "fluorine atom", "spins": {"F": "doublet", "F⁺": "triplet", "F⁻": "singlet"}, "in_ωB97M-V_eV": {"adiabatic ionisation energy": 17.43, "adiabatic electron affinity": 3.34}}], "thresholds": [{"bond dissociation energy at 0 K": "AlF → Al + F", "eV": {"ωB97M-V": 7.01, "PBE0-D3(BJ)": 6.7, "r²SCAN-D4": 6.82, "B2GP-PLYP-D3(BJ)": 6.89, "CCSD(T)": 6.96}, "agreement": "They agree on its sign, and span 0.31 eV (4% of ωB97M-V's).", "of_which_eV": {"zero-point": -0.05, "spin–orbit": -0.01}}, {"dissociative ionisation": "e⁻ + AlF → Al⁺ + F + 2 e⁻", "eV": {"ωB97M-V": 12.67, "PBE0-D3(BJ)": 12.79, "r²SCAN-D4": 12.98, "B2GP-PLYP-D3(BJ)": 12.77, "CCSD(T)": 12.92}, "agreement": "They agree on its sign, and span 0.31 eV (2% of ωB97M-V's).", "of_which_eV": {"zero-point": -0.05, "spin–orbit": 0.0}, "dissociation_energy_of_AlF⁺_into_these_in_ωB97M-V_eV": 2.91}, {"dissociative ionisation": "e⁻ + AlF → Al + F⁺ + 2 e⁻", "eV": {"ωB97M-V": 24.44, "PBE0-D3(BJ)": 24.13, "r²SCAN-D4": 24.35, "B2GP-PLYP-D3(BJ)": 24.26, "CCSD(T)": 24.28}, "agreement": "They agree on its sign, and span 0.31 eV (1% of ωB97M-V's).", "of_which_eV": {"zero-point": -0.05, "spin–orbit": -0.01}, "dissociation_energy_of_AlF⁺_into_these_in_ωB97M-V_eV": 14.69}, {"dissociative attachment": "e⁻ + AlF → Al⁻ + F", "eV": {"ωB97M-V": 6.69, "PBE0-D3(BJ)": 6.2, "r²SCAN-D4": 6.24, "B2GP-PLYP-D3(BJ)": 6.59, "CCSD(T)": 6.52}, "agreement": "They agree on its sign, and span 0.49 eV (7% of ωB97M-V's).", "of_which_eV": {"zero-point": -0.05, "spin–orbit": 0.0}}, {"dissociative attachment": "e⁻ + AlF → Al + F⁻", "eV": {"ωB97M-V": 3.68, "PBE0-D3(BJ)": 3.48, "r²SCAN-D4": 3.54, "B2GP-PLYP-D3(BJ)": 3.54, "CCSD(T)": 3.61}, "agreement": "They agree on its sign, and span 0.20 eV (5% of ωB97M-V's).", "of_which_eV": {"zero-point": -0.05, "spin–orbit": -0.01}}, {"ion pair": "e⁻ + AlF → Al⁺ + F⁻ + e⁻", "eV": {"ωB97M-V": 9.34, "PBE0-D3(BJ)": 9.57, "r²SCAN-D4": 9.7, "B2GP-PLYP-D3(BJ)": 9.42, "CCSD(T)": 9.58}, "agreement": "They agree on its sign, and span 0.36 eV (4% of ωB97M-V's).", "of_which_eV": {"zero-point": -0.05, "spin–orbit": 0.0}}]}], "notes": ["In ωB97M-V the lowest dissociative ionisation here is e⁻ + AlF → Al⁺ + F + 2 e⁻, at 12.67 eV. It's the lowest in the other methods too.", "In ωB97M-V the lowest dissociative attachment here is e⁻ + AlF → Al + F⁻, at 3.68 eV. It's the lowest in the other methods too."]}, "structures": [{"species": "AlF", "spin": "singlet", "in_ωB97X-D3(BJ)": {"parts": [{"part": "Al", "count": 1, "Hirshfeld_charge_e": 0.32}, {"part": "F", "count": 1, "distances_Å": {"Al–F": 1.67}, "Hirshfeld_charge_e": -0.32}], "zero_point_energy_eV": 0.049, "harmonic_wavenumbers_cm⁻¹": "785", "atoms_Å": "Al 0.000 0.000 0.000; F -0.213 -1.472 0.759"}}, {"species": "AlF⁺", "spin": "doublet", "⟨S²⟩_in_ωB97M-V": 0.75, "starts_relaxed": {"by DFT": 4}, "in_ωB97X-D3(BJ)": {"parts": [{"part": "Al", "count": 1, "Hirshfeld_charge_e": 1.21, "Hirshfeld_spin": 0.93}, {"part": "F", "count": 1, "distances_Å": {"Al–F": 1.606}, "Hirshfeld_charge_e": -0.21, "Hirshfeld_spin": 0.07}], "zero_point_energy_eV": 0.058, "harmonic_wavenumbers_cm⁻¹": "940", "atoms_Å": "Al 0.000 0.000 0.000; F -0.210 -1.419 0.721"}}], "run_times": ["ωB97X-D3(BJ) relaxations of a neutral species, with its vibrations, and its single points in four functionals and with spin–orbit coupling, and its ions at that structure, its Hartree–Fock orbitals and its dipole in small fields, in PySCF, 3 runs (1 to 2 atoms): 14 to 32 s each on 4 vCPUs (AMD EPYC).", "CCSD(T) in a quadruple-zeta basis, in PySCF, 8 runs (1 to 2 atoms): 7 to 36 s each on 4 vCPUs (AMD EPYC).", "ωB97X-D3(BJ) relaxations of a cation, with its vibrations, and its single points in four functionals and with spin–orbit coupling, in PySCF, 3 runs (1 to 2 atoms): 9 to 36 s each on 4 vCPUs (AMD EPYC).", "ωB97X-D3(BJ) relaxations of an anion, in PySCF (2 atoms): 27 s on 4 vCPUs (AMD EPYC).", "ωB97X-D3(BJ) relaxations of an anion, with its vibrations, and its single points in four functionals and with spin–orbit coupling, in PySCF, 2 runs (1 atoms): 13 to 21 s each on 4 vCPUs (AMD EPYC)."]}